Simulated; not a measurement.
{"formula": "CsAg2HgF8", "space_group": "P-1", "property": "band gap", "method": {"name": "HSE06, without phonons or spin–orbit coupling", "program": "dft", "known_error": "In our tests HSE06 and r²SCAN disagreed on which magnets are half-metals, as on Co₂MnSi and Co₂FeSi, and we have no test of one spin's gap against measurement."}, "notes": ["HSE06 exaggerates a metal's splitting of the spins, and can make a half-metal of one that really has no such gap, or no moments.", "The calculation keeps the crystal's symmetry, so it could miss a gap that needs orbitals or charges to order, or atoms to pair.", "The remaining notes are on the crystal's structure and ground state.", "Without a U, r²SCAN can turn an insulating oxide or halide with moments into a metal.", "r²SCAN can give a metal moments that are too large, or that the real one lacks, and can choose the wrong order."], "caution": "The crystal's structure or ground state is in some doubt; see the notes after the results.", "values": {"band_gap_eV": 0.0, "gap_of_one_spin_eV": 3.48, "sizes_of_the_largest_moments_within_atomic_spheres_μB": {"Ag": 0.31}}, "structure": {"cell": {"a": 4.173, "b": 5.397, "c": 9.576, "alpha": 85.78, "beta": 88.53, "gamma": 81.82}, "sites": [["Cs", "1a", 0, 0, 0], ["Ag", "2i", 0.4957, 0.4828, 0.3017], ["Hg", "1b", 0, 0, 0.5], ["F", "2i", 0.0882, 0.7239, 0.3309], ["F", "2i", 0.0968, 0.7595, 0.72], ["F", "2i", 0.4196, 0.2598, 0.4759], ["F", "2i", 0.4323, 0.3326, 0.8781]], "relaxed_in": "r²SCAN", "starting_structure": "a calculated one from the Alexandria database"}, "ground_state": {"method": "r²SCAN", "program": "dft", "energy_above_hull_meV_per_atom": 70, "band_gap_eV": 0.0, "band_gap_with_spin_orbit_eV": 0.0, "magnetic_order": "ferromagnetic", "kind_of_order_is_decided_in_this_method": false}, "notes_on_the_results": {"notes": ["The bands touch, cross or nearly do, so any gap is under 0.05 eV.", "The band edges aren't followed once the gap has closed, so how far the bands overlap or have crossed is unknown.", "It is a half-metal in HSE06: the minority spin has a gap of 3.48 eV, with the Fermi level about 2.1 eV above the gap's lower edge.", "In r²SCAN it is a half-metal too.", "The remaining notes are on the crystal's structure and ground state.", "The magnetic order is undecided, since the lowest states are too close to rank with confidence.", "The ground state's Fermi level lies about 0.2 eV above a gap of about 1.2 eV, with 1 electron between them for every 12 atoms."]}, "run_times": {"this_property": ["HSE06 single point with band energies, 2 runs (12 atoms, 80 k-points, bands at 7 k-points, spin-polarised): 80 to 98 s each on 16 vCPUs (Intel Xeon).", "PBEsol+U single point, 2 runs (12 atoms, 18 k-points, spin-polarised): 9 to 13 s each on 4 vCPUs (Intel Xeon).", "PBEsol+U search for the lowest filling of the orbitals (12 atoms, 18 k-points, spin-polarised, light settings): 52 s on 4 vCPUs (Intel Xeon).", "Together these used 52 vCPU-minutes."]}}